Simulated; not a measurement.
{"formula": "K2MgSi4O10", "space_group": "P-1", "property": "electric field gradients and quadrupole couplings", "method": {"name": "r²SCAN", "program": "dft", "known_error": "In our tests on 74 crystals, 83 quadrupole couplings of various elements lay typically 10% from the measured ones, and within 25% four times in five, though small ones can be far off."}, "notes": ["The gradients are for atoms at rest. Vzz is the tensor's principal value of largest size. A coupling is the size of eQVzz/h, for the isotope's tabulated quadrupole moment Q (Stone, IAEA, INDC(NDS)-0833, 2021). A site's number counts its element's sites in the structure's order.", "The remaining notes are on the crystal's structure and ground state.", "The gap in r²SCAN is typically 20 to 30% too narrow, by our tests."], "caution": "Some of these results are doubtful; see the notes after them.", "values": {"sites": {"K1": {"Vzz_1e21_V_per_m2": 2.23, "asymmetry": 0.83, "isotope": "39K", "quadrupole_coupling_size_MHz": 3.25, "highest_NQR_line_MHz": 1.8}, "K2": {"Vzz_1e21_V_per_m2": -5.12, "asymmetry": 0.55, "isotope": "39K", "quadrupole_coupling_size_MHz": 7.46, "highest_NQR_line_MHz": 3.91}, "Mg": {"Vzz_1e21_V_per_m2": -1.73, "asymmetry": 0.22, "Vzz_axis": "at 19° to its shortest bond (to O)", "isotope": "25Mg", "quadrupole_coupling_size_MHz": 8.35, "highest_NQR_line_MHz": 2.48}, "Si1": {"Vzz_1e21_V_per_m2": -2.84, "asymmetry": 0.34}, "Si2": {"Vzz_1e21_V_per_m2": -3.93, "asymmetry": 0.06}, "Si3": {"Vzz_1e21_V_per_m2": -3.76, "asymmetry": 0.09}, "Si4": {"Vzz_1e21_V_per_m2": -3.8, "asymmetry": 0.12}, "O1": {"Vzz_1e21_V_per_m2": 7.71, "asymmetry": 0.25, "isotope": "17O", "quadrupole_coupling_size_MHz": 4.77, "highest_NQR_line_MHz": 1.41}, "O2": {"Vzz_1e21_V_per_m2": 4.51, "asymmetry": 0.45, "isotope": "17O", "quadrupole_coupling_size_MHz": 2.79, "highest_NQR_line_MHz": 0.808}, "O3": {"Vzz_1e21_V_per_m2": 8.01, "asymmetry": 0.22, "isotope": "17O", "quadrupole_coupling_size_MHz": 4.96, "highest_NQR_line_MHz": 1.47}, "O4": {"Vzz_1e21_V_per_m2": 4.83, "asymmetry": 0.58, "isotope": "17O", "quadrupole_coupling_size_MHz": 2.99, "highest_NQR_line_MHz": 0.849}, "O5": {"Vzz_1e21_V_per_m2": 8.18, "asymmetry": 0.5, "isotope": "17O", "quadrupole_coupling_size_MHz": 5.06, "highest_NQR_line_MHz": 1.45}, "O6": {"Vzz_1e21_V_per_m2": 8.42, "asymmetry": 0.21, "isotope": "17O", "quadrupole_coupling_size_MHz": 5.21, "highest_NQR_line_MHz": 1.55}, "O7": {"Vzz_1e21_V_per_m2": 7.7, "asymmetry": 0.33, "isotope": "17O", "quadrupole_coupling_size_MHz": 4.77, "highest_NQR_line_MHz": 1.4}, "O8": {"Vzz_1e21_V_per_m2": 4.56, "asymmetry": 0.24, "isotope": "17O", "quadrupole_coupling_size_MHz": 2.82, "highest_NQR_line_MHz": 0.837}, "O9": {"Vzz_1e21_V_per_m2": 4.06, "asymmetry": 0.57, "isotope": "17O", "quadrupole_coupling_size_MHz": 2.51, "highest_NQR_line_MHz": 0.713}, "O10": {"Vzz_1e21_V_per_m2": 9.1, "asymmetry": 0.26, "isotope": "17O", "quadrupole_coupling_size_MHz": 5.63, "highest_NQR_line_MHz": 1.67}}}, "structure": {"cell": {"a": 7.111, "b": 8.207, "c": 9.93, "alpha": 105.16, "beta": 101.78, "gamma": 112.68}, "sites": [["K", "2i", 0.1778, 0.3113, 0.4974], ["K", "2i", 0.2345, 0.7321, 0.9172], ["Mg", "2i", 0.2392, 0.1866, 0.0888], ["Si", "2i", 0.1125, 0.8769, 0.2389], ["Si", "2i", 0.2759, 0.5984, 0.2862], ["Si", "2i", 0.3082, 0.1268, 0.7609], ["Si", "2i", 0.4285, 0.8135, 0.6308], ["O", "2i", 0.0764, 0.1255, 0.689], ["O", "2i", 0.0806, 0.926, 0.0941], ["O", "2i", 0.1123, 0.6702, 0.206], ["O", "2i", 0.176, 0.3756, 0.2113], ["O", "2i", 0.276, 0.9168, 0.6628], ["O", "2i", 0.2935, 0.6544, 0.4612], ["O", "2i", 0.342, 0.0338, 0.3725], ["O", "2i", 0.3688, 0.1667, 0.9317], ["O", "2i", 0.4694, 0.718, 0.7446], ["O", "2i", 0.4824, 0.2849, 0.7179]], "relaxed_in": "r²SCAN", "starting_structure": "a guess, made by putting other elements into another crystal's structure, and relaxing or resizing it with learned potentials"}, "ground_state": {"method": "r²SCAN", "program": "dft", "energy_above_hull_meV_per_atom": 0, "magnetic_order": "none"}, "notes_on_the_results": {"notes": ["Where the asymmetry is near 1, Vzz's sign and axis say little."]}, "run_times": {"this_property": ["r²SCAN single point with electric field gradients (34 atoms, 96 k-points): 23 s on 16 vCPUs (Intel Xeon)."]}}